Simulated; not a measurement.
{"formula": "CrNi2", "space_group": "Cmcm", "property": "electric field gradients and quadrupole couplings", "method": {"name": "r²SCAN", "program": "our DFT code", "known_error": "In our tests on 74 crystals, none a known magnet or with a U, 83 quadrupole couplings lay typically 10% from the measured ones, but small ones can be far off, and in four salts with nearly degenerate d orbitals Fe's Mössbauer splittings were mostly 1.6 to 3 times too large."}, "notes": ["The gradients are for atoms at rest. Vzz is the tensor's principal value of largest size. A coupling is the size of eQVzz/h, for the isotope's tabulated quadrupole moment Q (Stone, IAEA, INDC(NDS)-0833, 2021). A site's number counts its element's sites in the structure's order.", "The gradients are those of the magnetic state, whose order, uneven filling of the orbitals or slight distortion can give a site a gradient or an asymmetry that the structure's symmetry forbids. Where it makes a site's atoms differ, the largest is given. An NQR line leaves out the hyperfine field of that order, which would split it.", "The remaining notes are on the crystal's structure and ground state.", "r²SCAN puts the magnetic metals Cr, Fe and Co too low in energy beside many of their compounds, so one that has been made can seem unstable, most of all where that element is among its competing phases.", "r²SCAN can give a metal moments that are too large, or that the real one lacks, and can choose the wrong order."], "caution": "Some of these results are doubtful; see the notes after them.", "values": {"sites": {"Cr": {"Vzz_1e21_V_per_m2": -0.98, "asymmetry": 0.3, "Vzz_axis": "at 56° to its shortest bond (to Ni)", "isotope": "53Cr", "quadrupole_coupling_size_MHz": 3.56, "highest_NQR_line_MHz": 1.81}, "Ni1": {"Vzz_1e21_V_per_m2": -2.12, "asymmetry": 0.4, "isotope": "61Ni", "quadrupole_coupling_size_MHz": 8.29, "highest_NQR_line_MHz": 4.25}, "Ni2": {"Vzz_1e21_V_per_m2": 1.53, "asymmetry": 0.73, "isotope": "61Ni", "quadrupole_coupling_size_MHz": 5.99, "highest_NQR_line_MHz": 3.25}}}, "structure": {"cell": {"a": 2.491, "b": 13.167, "c": 4.059}, "sites": [["Cr", "4c", 0, 0.1138, 0.25], ["Ni", "4c", 0, 0.4477, 0.25], ["Ni", "4c", 0, 0.78, 0.25]], "relaxed_in": "r²SCAN", "starting_structure": "a calculated one from the Alexandria database"}, "ground_state": {"method": "r²SCAN", "program": "our DFT code", "energy_above_hull_meV_per_atom": 38, "magnetic_order": "antiferromagnetic"}, "notes_on_the_results": {"notes": ["By Löwdin's projections, Cr's d orbitals hold 5.16 electrons, and dxy + dx²−y² − (dxz + dyz)/2 − dz² is +0.01, with z along the axis of Vzz. These counts move charge from anions to cations, so they compare only between sites with like neighbours, and to about 0.03 electron. A positive imbalance makes Vzz more positive, but uneven p orbitals, which aren't counted, often outweigh it.", "The gradient at Ni1 and Ni2 is less sure than the known error says. In our repeats of gradients over 0.3 × 10²¹ V/m² that passed our other checks, our DFT code's and VASP's sizes differed by over a quarter at 17 of 48 sites of Ni and 12 of 44 of Ir, against 4% of all others.", "At Ni1 and Ni2, a coarser mesh of k-points may change the gradient by up to a quarter, or by 0.04 × 10²¹ V/m² where it is small.", "The remaining notes are on the crystal's structure and ground state.", "Another structure of this formula, one from the Materials Project in space group Immm, lies 26 meV per atom below the crystal.", "In its magnetic order, a distortion shifts atoms by up to 0.01 Å, which is averaged out in the structure that is given."]}, "run_times": {"this_property": ["Our DFT code, r²SCAN single point with electric field gradients, 2 runs (12 atoms, spin-polarised): 44 s (640 k-points) and 97 s (1,386 k-points) on 16 vCPUs (AMD EPYC).", "Our DFT code, r²SCAN single point (12 atoms, 800 k-points, spin-polarised): 73 s on 16 vCPUs (AMD EPYC).", "Together these used 57 vCPU-minutes."]}}